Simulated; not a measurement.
{"formula": "Zr2FeRh", "space_group": "P4/mmm", "property": "magnetocrystalline anisotropy and orbital moments", "method": {"name": "r²SCAN with spin–orbit coupling, in the projected form, by second variation, summed by tetrahedra", "program": "dft", "known_error": "On 20 ferromagnetic metals in our tests, given their measured structures and orders, it had the measured easy direction for 16 and the anisotropy constant within a factor of two for 10, but another order can reverse its sign. r²SCAN has no unique form for spins that can tilt. On 60 random magnets with small cells, in the DFT code but with smearing, older PAW data and coarser k-meshes, the spin–orbit part in its multicollinear form, which we trust less, differed from the projected form's by a median of 21%, and had the other sign for 6. In the projected form, second variation came within 10% of self-consistent runs for 56 of the 58 of those that had both."}, "notes": ["The anisotropy is for 0 K, and includes the dipolar energy. We haven't tested the orbital moments against measurements.", "The remaining notes are on the crystal's structure and ground state.", "r²SCAN puts the magnetic metals Cr, Fe and Co too low in energy beside many of their compounds, so one that has been made can seem unstable, most of all where that element is among its competing phases.", "r²SCAN can give a metal moments that are too large, or that the real one lacks, and can choose the wrong order."], "values": {"anisotropy_constant_MJ_per_m3": -0.086, "anisotropy_energy_meV_per_magnetic_atom": -0.037, "easy_plane_at_right_angles_to": "c", "direction_is_clear_of_the_k_point_error": true, "orbital_moments_μB": {"spins along c": {"Fe": 0.027}, "spins along a": {"Fe": 0.029}}}, "structure": {"cell": {"a": 4.569, "c": 3.278}, "sites": [["Zr", "2e", 0, 0.5, 0.5], ["Fe", "1a", 0, 0, 0], ["Rh", "1c", 0.5, 0.5, 0]], "relaxed_in": "r²SCAN", "starting_structure": "a calculated one from the Alexandria database"}, "ground_state": {"method": "r²SCAN", "program": "dft", "energy_above_hull_meV_per_atom": 69, "magnetic_order": "antiferromagnetic"}, "notes_on_the_results": {"notes": ["In the calculated order, spins are parallel out to 3.28 Å, and opposed in all of the Fe–Fe pairs at 4.57 Å and in all at 5.62 Å. The real crystal's pattern can be another.", "Spin–orbit coupling is added to the collinear state by second variation. In r²SCAN the spin moments within atomic spheres are Fe ±1.89 μB.", "The spins lie in the plane at right angles to c. Along c they cost 0.0367 meV per magnetic atom more, so K = −0.086 MJ/m³, to within about 0.027 from the k-points and how they are summed.", "In meV per magnetic atom, the energy along a less that along c is made of −0.053 from spin–orbit coupling in second variation with smearing, +0.003 from removing the smearing and +0.013 from the dipolar fields between the atoms (without a sample's shape). Half the change in each element's spin–orbit energy is Zr −0.008, Fe +0.011, Rh −0.056. That splits what two elements cause together equally between them, and would add up to the first part if second order were exact.", "Orbital moments are means over a site's atoms, projected on orthogonalised (Löwdin) atomic orbitals, in second variation, and positive where parallel to the atom's spin.", "The dipolar part is summed over the spin density of the run without spin–orbit coupling. It leaves out each atom's field on itself, taking an atom to be all the points that lie nearest to it. With touching spheres as the atoms, it would be +0.012 meV per magnetic atom, in place of +0.013.", "In its projected form, r²SCAN sees the spin density only along the direction that is being tested, so a tilt of the spins away from that direction has no exchange field.", "The finest k-mesh has 2,048 points. The directions' energies are summed on it by tetrahedra, which have no smearing but converge more slowly with the k-mesh. The density, the spin and orbital moments and the elements' shares have a Gaussian smearing of 0.1 eV. The PAW data and the cutoff, of 561 eV, are the defaults of the DFT code."]}, "run_times": {"this_property": ["r²SCAN single point (8 atoms, 256 k-points, spin-polarised): 25 s on 4 vCPUs (Intel Xeon).", "NumPy and SciPy, dipolar sum over the spin density: 4 s on 4 vCPUs (Intel Xeon).", "r²SCAN single point with force-theorem magnetic anisotropy, continued from the converged state (8 atoms, 256 k-points, 2,048-point k-mesh for the non-self-consistent bands, spin-polarised): 2.6 min on 4 vCPUs (Intel Xeon).", "Together these used 12 vCPU-minutes."]}}